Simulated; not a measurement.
{"formula": "Yb(H2PO2)3", "space_group": "C2/m", "property": "magnetic ground state among collinear orders", "method": {"name": "r²SCAN+rVV10", "program": "dft", "known_error": "On compounds of Ce, Yb and the actinides in our tests, it told rightly whether a magnet has a net moment or is an antiferromagnet in 29 of 41, and gave moments to 30 of 43 that have no magnetic order."}, "notes": ["The moments are spins alone, and a site's is that within a sphere whose radius is about 0.4 of its atom's shortest bond.", "A label such as Yb1 counts that element's sites, in the structure's order.", "The values with spin–orbit coupling rest on a further run, with no atom moved and the spins started along c. All the others leave it out.", "r²SCAN binds trivalent Yb too weakly, by about 0.6 eV for each Yb atom beyond its usual error, and divalent YbCl₂ by 0.4, in our tests against measurement. It also puts Yb's filled 4f levels too high, which narrows the gap of a compound of divalent Yb or closes it.", "Beside the open 4f shell of trivalent Ce, Eu or Yb, the gap in r²SCAN+rVV10 usually opens at the 4f levels, and was 4 to 8 times too narrow in our tests on five oxides.", "With spin–orbit coupling a gap in r²SCAN+rVV10 is usually too narrow, so it needn't be nearer the real one than the gap without."], "caution": "Some of these results are doubtful; see the notes after them.", "structure": {"cell": {"a": 13.628, "b": 5.692, "c": 11.807, "beta": 121.99}, "sites": [["Yb", "2a", 0, 0, 0], ["Yb", "2c", 0, 0, 0.5], ["H", "4i", 0.2021, 0, 0.3856], ["H", "4i", 0.2839, 0, 0.2639], ["H", "4i", 0.3297, 0, 0.648], ["H", "4i", 0.4771, 0, 0.2222], ["H", "8j", 0.237, 0.1954, 0.8724], ["P", "4i", 0.1672, 0, 0.8545], ["P", "4i", 0.3098, 0, 0.3963], ["P", "4i", 0.4212, 0, 0.7821], ["O", "4i", 0.0622, 0, 0.7139], ["O", "4i", 0.1434, 0, 0.9662], ["O", "8j", 0.0847, 0.2745, 0.154], ["O", "8j", 0.1281, 0.2735, 0.5369]], "relaxed_in": "r²SCAN+rVV10", "starting_structure": "a measured one from the Crystallography Open Database"}, "values": {"magnetic_order": "ferromagnetic", "kind_of_order_is_decided_in_this_method": false, "net_moment_μB_per_formula_unit": 1.0, "magnetisation_T": 0.06, "site_moments_μB": {"Yb1": 0.95, "Yb2": 0.95}, "with_spin_orbit": {"sizes_of_spin_moments_μB": {"Yb": 0.87}, "net_spin_moment_μB_per_formula_unit": 0.92}, "without_it_on_the_same_k_points": {"sizes_of_spin_moments_μB": {"Yb": 0.95}, "net_spin_moment_μB_per_formula_unit": 1.0}, "list_of_orders": [{"order": "spins opposed in half of the Yb1–Yb1 pairs at 5.69 Å, half of the Yb2–Yb2 pairs at 5.69 Å and none of the Yb1–Yb2 pairs at 5.90 Å", "energy_meV_per_magnetic_atom": -0.1}, {"order": "spins opposed in all of the Yb1–Yb1 pairs at 5.69 Å, all of the Yb2–Yb2 pairs at 5.69 Å and none of the Yb1–Yb2 pairs at 5.90 Å", "energy_meV_per_magnetic_atom": -0.1}, {"order": "spins opposed in none of the Yb1–Yb1 pairs at 5.69 Å, all of the Yb2–Yb2 pairs at 5.69 Å and half of the Yb1–Yb2 pairs at 5.90 Å", "energy_meV_per_magnetic_atom": 0.0}, {"order": "parallel spins", "energy_meV_per_magnetic_atom": 0}]}, "ground_state": {"method": "r²SCAN+rVV10", "program": "dft", "energy_above_hull_meV_per_atom": 62}, "notes_on_the_results": {"notes": ["By their coarse meshes of k-points, the list's energies can be several meV off.", "The lowest orders that were compared lie within 1 meV per magnetic atom of each other, so in this method the crystal would order only below about 10 K, if at all, unless other pairs of spins couple more strongly.", "Its volume ends 5% smaller than in the measured structure from which it began. The calculation leaves out thermal and zero-point expansion.", "The magnetic order is undecided, since the lowest states are too close to rank with confidence. One of them has opposed spins and no net moment, and the values are for another.", "This is the lowest state found from 13 collinear starts. The list's distances and energies, per Yb, are from rougher runs with fewer k-points, on the structure relaxed from parallel spins. With the full k-points, and relaxed only where that promised a gain, the best other state lies within 0.1 meV per Yb of it. The list leaves out further states, from 0.0 up."]}}